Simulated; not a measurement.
{"formula": "Pd3(AsO4)2", "space_group": "P-1", "property": "surface energy and band edges", "of": {"face": "(1 1 -1)", "termination": "O, with O at 0.64 Å and As at 0.84 Å beneath it as cut"}, "method": {"name": "r²SCAN on a slab, with HSE06 for the band edges that are marked so", "program": "dft", "known_error": "In our tests on ten faces, ionisation energies were on average 0.4 eV off in HSE06 and 0.8 in r²SCAN, and up to 1.1 and 1.7 too low (MgO), and seven faces' affinities 0.3 and 0.4 eV off on average, and up to 0.9 and 1.2; the surface energy is untested."}, "notes": ["The band edges are the crystal's own, and leave out the face's states in the gap.", "The cut breaks 3.8 As–O (1.74 Å) bonds per nm², for the two new faces together.", "The slab is bare and stoichiometric. A learned potential (PET-OMat) chose its cut and starting positions, from which r²SCAN relaxed it, with its middle held. A reconstruction may have been missed."], "caution": "Some of these results are doubtful; see the notes after them.", "structure": {"cell": {"a": 5.269, "b": 6.293, "c": 6.382, "alpha": 75.84, "beta": 88.47, "gamma": 64.9}, "sites": [["Pd", "1a", 0, 0, 0], ["Pd", "2i", 0.253, 0.182, 0.3327], ["As", "2i", 0.3353, 0.3143, 0.7938], ["O", "2i", 0.1392, 0.5908, 0.6369], ["O", "2i", 0.1648, 0.2322, 0.0152], ["O", "2i", 0.3542, 0.7026, 0.1326], ["O", "2i", 0.3597, 0.0973, 0.6572]], "relaxed_in": "r²SCAN", "starting_structure": "a calculated one from the Open Quantum Materials Database", "slab": {"atoms": 65, "thickness_A": 17.7, "surface_cell": {"a": 6.26, "b": 8.38, "gamma": 95.2}}}, "values": {"surface_energy_J_per_m2": 0.66, "ionisation_energy_eV": 6.57, "electron_affinity_eV": 5.58, "ionisation_energy_hse06_eV": 7.18, "electron_affinity_hse06_eV": 4.63, "gap_at_face_eV": 0.12, "empty_surface_states_below_conduction_bottom_eV": 0.87, "tensile_surface_stress_averaged_over_directions_N_per_m": 0.2, "outer_atoms_move_out_from_slab_middle_A": {"O": -0.12}}, "ground_state": {"method": "r²SCAN", "program": "dft", "energy_above_hull_meV_per_atom": 72, "magnetic_order": "none"}, "notes_on_the_results": {"notes": ["HSE06 was run on a mesh that is coarse for a slab with no gap, so its band edges are less sure.", "The remaining notes are on the crystal's structure and ground state.", "In our tests on compounds of Rh, Ir, Pd, Pt or Au with oxygen or a halogen, so narrow a gap in r²SCAN was typically 45 to 65% narrower than HSE06's, which may itself be too wide."]}, "run_times": {"this_property": ["The learned potential PET-OMat, first guess at the structure, which DFT may not use (13 atoms): 12 s on 4 vCPUs (AMD EPYC).", "The learned potential PET-OMat, screening and relaxations of candidate slabs, 3 runs (at most 128 atoms): from 60 s (1 face) to 9.5 min (14 faces) on 16 vCPUs (Intel Xeon), summing to 14 min.", "r²SCAN relaxation in a fixed cell, 7 runs (cell with vacuum): from 16 s (26 atoms, 20 k-points, 5 steps) to 1.9 min (130 atoms, 9 k-points, 5 steps) on 16 vCPUs, summing to 8.0 min.", "r²SCAN single point, 11 runs: from 10 s (26 atoms, 30 k-points, cell with vacuum) to 2.4 min (65 atoms, 63 k-points, cell with vacuum) on 16 vCPUs, summing to 8.8 min.", "r²SCAN single point (26 atoms, 12 k-points, cell with vacuum): 51 s on 4 vCPUs (Intel Xeon).", "r²SCAN single point with band energies, 3 runs (cell with vacuum): from 38 s (39 atoms, 30 k-points, bands at 29 k-points) to 4.6 min (65 atoms, 63 k-points, bands at 20 k-points) on 16 vCPUs, summing to 7.7 min.", "r²SCAN single point with band energies, 2 runs (13 atoms, bands at 1 k-point): 22 s (100 k-points) and 26 s (120 k-points) on 4 vCPUs (Intel Xeon).", "HSE06 single point with band energies (13 atoms, 100 k-points, bands at 4 k-points): 59 s on 16 vCPUs (AMD EPYC).", "HSE06 single point, 3 runs (cell with vacuum): from 32 s (26 atoms, 12 k-points) to 15 min (78 atoms, 6 k-points) on 16 vCPUs, summing to 20 min.", "Together these used 16 vCPU-hours.", "These runs were for 3 cuts of its faces together."]}}